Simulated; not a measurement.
{"material": "amorphous Ba₀.₈Be₀.₂O₁ on GaN", "family": "amorphous insulators on GaN and silicon carbide", "design": {"channel": "GaN", "host": "Ba", "guest": "Be", "share": 0.2, "nitrogen": 0}, "what": "one periodic stack of amorphous Ba₀.₈Be₀.₂O₁ and GaN(0001), with two interfaces", "formula": "Ba40Be10Ga120H18N120O59", "method": "Quenched from the melt with the learned potential PET-MAD, and partly relaxed in r²SCAN with the channel's inner planes held. The barriers use this stack's line-up, HSE06 edges for the channel, and dielectric-dependent PBE0 edges for the vibrating glass. The channel is two mirrored halves, whose backs are capped with hydrogen and face each other across a gap.", "check_against_measurements": {"summary": "Barriers for holes were compared with 18 photoemission values from three groups, mostly of simple oxides on GaN. A change of insulator within one group's values was 0.63 eV off, against 1.03 eV for predicting no change, but among the metal oxides alone it was hardly better than predicting no change. Barriers for electrons failed the same check (1.6 eV off, no better than no change), and oxynitrides, the interface's own dipole and the other properties are unchecked.", "properties": {"barrier for holes": {"bar": "missed, with an error in a change of 0.63 eV, where 0.5 was allowed and predicting no change gives 1.03", "least_change_taken_as_resolved": "0.65 eV"}}, "failed": {"barrier for electrons": "an error in a change of 1.63 eV, against a bar of 0.50 and 1.60 for predicting no change"}}, "known_limit": "Against 12 measured cases on GaN and SiC, ten of this method's conduction edges were within about 0.8 eV, as often high as low. MgO's was about 3 eV too low, and that of an oxide of Al and Ti 1.5 eV too high. So a change in the barrier for electrons between insulators was no better than predicting none.", "caveats": ["By our own rule, a cell is partly crystallised if its cations' strongest Bragg peak is over half a perfect crystal's. Glassy ones have 0.15 to 0.4 of it, and some lie between.", "The hybrid's gaps of these glasses can miss those of real films by about 2 eV either way. Silica's is 9.9 eV against a measured 8.9 (Afanas'ev and Stesmans, 2000), and MgO's barriers on GaN are 2.3 eV for holes and 0.1 for electrons, against a measured 1.2 and 2.8 (Supardan and colleagues, 2019)."], "quench_ps": 13.8, "partly_crystallised": false, "strongest_bragg_peak_of_the_cations": 0.265, "barriers_ev": {"electrons": 0.708, "holes": 0.143}, "r2scan_gap_at_one_k_point_ev": 1.905, "largest_force_left_ev_angstrom": 0.072, "structure_from_learned_potential": {"lattice_angstrom": [[9.567, 5.524, 0.0], [-9.567, 5.524, 0.0], [0.0, 0.0, 51.832]], "sites_fractional": [["Ga", 0.0064, 0.5075, 0.5426], ["Ga", 0.1726, 0.8371, 0.5425], ["Ga", 0.9924, 0.9961, 0.543], ["Ga", 0.1653, 0.3333, 0.5443], ["Ga", 0.331, 0.6749, 0.5448], ["Ga", 0.3368, 0.1684, 0.5422], ["Ga", 0.5016, 0.5024, 0.5323], ["Ga", 0.6603, 0.8212, 0.5429], ["Ga", 0.51, 0.007, 0.5437], ["Ga", 0.6665, 0.3329, 0.542], ["Ga", 0.8369, 0.6669, 0.5305], ["Ga", 0.834, 0.1744, 0.5416], ["N", 0.1696, 0.6712, 0.5285], ["N", 0.3395, 0.0036, 0.5299], ["N", 0.1648, 0.1647, 0.5308], ["N", 0.3342, 0.5048, 0.5305], ["N", 0.5001, 0.8342, 0.5305], ["N", 0.5021, 0.3353, 0.5281], ["N", 0.6698, 0.6672, 0.5258], ["N", 0.8264, 0.9982, 0.5303], ["N", 0.6681, 0.1717, 0.5281], ["N", 0.8334, 0.4971, 0.5288], ["N", 0.0039, 0.8364, 0.5285], ["N", 0.0049, 0.3392, 0.5296], ["Ga", 0.1673, 0.6675, 0.4916], ["Ga", 0.3351, 0.0002, 0.4921], ["Ga", 0.1665, 0.1669, 0.4924], ["Ga", 0.3292, 0.5008, 0.4913], ["Ga", 0.4992, 0.8336, 0.4925], ["Ga", 0.5003, 0.3305, 0.4902], ["Ga", 0.6665, 0.669, 0.4882], ["Ga", 0.8322, 0.0001, 0.4922], ["Ga", 0.6664, 0.1659, 0.4912], ["Ga", 0.8335, 0.4954, 0.4903], ["Ga", 0.0052, 0.8382, 0.4903], ["Ga", 0.0006, 0.3338, 0.4919], ["N", 0.0, 0.5, 0.4789], ["N", 0.1667, 0.8333, 0.4789], ["N", 0.0, 0.0, 0.4789], ["N", 0.1667, 0.3333, 0.4789], ["N", 0.3333, 0.6667, 0.4789], ["N", 0.3333, 0.1667, 0.4789], ["N", 0.5, 0.5, 0.4789], ["N", 0.6667, 0.8333, 0.4789], ["N", 0.5, 0.0, 0.4789], ["N", 0.6667, 0.3333, 0.4789], ["N", 0.8333, 0.6667, 0.4789], ["N", 0.8333, 0.1667, 0.4789], ["Ga", 0.0, 0.5, 0.4411], ["Ga", 0.1667, 0.8333, 0.4411], ["Ga", 0.0, 0.0, 0.4411], ["Ga", 0.1667, 0.3333, 0.4411], ["Ga", 0.3333, 0.6667, 0.4411], ["Ga", 0.3333, 0.1667, 0.4411], ["Ga", 0.5, 0.5, 0.4411], ["Ga", 0.6667, 0.8333, 0.4411], ["Ga", 0.5, 0.0, 0.4411], ["Ga", 0.6667, 0.3333, 0.4411], ["Ga", 0.8333, 0.6667, 0.4411], ["Ga", 0.8333, 0.1667, 0.4411], ["N", 0.1667, 0.6667, 0.4287], ["N", 0.3333, 1.0, 0.4287], ["N", 0.1667, 0.1667, 0.4287], ["N", 0.3333, 0.5, 0.4287], ["N", 0.5, 0.8333, 0.4287], ["N", 0.5, 0.3333, 0.4287], ["N", 0.6667, 0.6667, 0.4287], ["N", 0.8333, 1.0, 0.4287], ["N", 0.6667, 0.1667, 0.4287], ["N", 0.8333, 0.5, 0.4287], ["N", 0.0, 0.8333, 0.4287], ["N", 1.0, 0.3333, 0.4287], ["Ga", 0.1667, 0.6667, 0.391], ["Ga", 0.3333, 1.0, 0.391], ["Ga", 0.1667, 0.1667, 0.391], ["Ga", 0.3333, 0.5, 0.391], ["Ga", 0.5, 0.8333, 0.391], ["Ga", 0.5, 0.3333, 0.391], ["Ga", 0.6667, 0.6667, 0.391], ["Ga", 0.8333, 1.0, 0.391], ["Ga", 0.6667, 0.1667, 0.391], ["Ga", 0.8333, 0.5, 0.391], ["Ga", 0.0, 0.8333, 0.391], ["Ga", 1.0, 0.3333, 0.391], ["N", 0.0, 0.5, 0.3786], ["N", 0.1667, 0.8333, 0.3786], ["N", 0.0, 0.0, 0.3786], ["N", 0.1667, 0.3333, 0.3786], ["N", 0.3333, 0.6667, 0.3786], ["N", 0.3333, 0.1667, 0.3786], ["N", 0.5, 0.5, 0.3786], ["N", 0.6667, 0.8333, 0.3786], ["N", 0.5, 0.0, 0.3786], ["N", 0.6667, 0.3333, 0.3786], ["N", 0.8333, 0.6667, 0.3786], ["N", 0.8333, 0.1667, 0.3786], ["Ga", 0.0, 0.5, 0.3409], ["Ga", 0.1667, 0.8333, 0.3409], ["Ga", 0.0, 0.0, 0.3409], ["Ga", 0.1667, 0.3333, 0.3409], ["Ga", 0.3333, 0.6667, 0.3409], ["Ga", 0.3333, 0.1667, 0.3409], ["Ga", 0.5, 0.5, 0.3409], ["Ga", 0.6667, 0.8333, 0.3409], ["Ga", 0.5, 0.0, 0.3409], ["Ga", 0.6667, 0.3333, 0.3409], ["Ga", 0.8333, 0.6667, 0.3409], ["Ga", 0.8333, 0.1667, 0.3409], ["N", 0.1667, 0.6667, 0.3285], ["N", 0.3333, 1.0, 0.3285], ["N", 0.1667, 0.1667, 0.3285], ["N", 0.3333, 0.5, 0.3285], ["N", 0.5, 0.8333, 0.3285], ["N", 0.5, 0.3333, 0.3285], ["N", 0.6667, 0.6667, 0.3285], ["N", 0.8333, 1.0, 0.3285], ["N", 0.6667, 0.1667, 0.3285], ["N", 0.8333, 0.5, 0.3285], ["N", 0.0, 0.8333, 0.3285], ["N", 1.0, 0.3333, 0.3285], ["H", 0.3333, 1.0, 0.3089], ["H", 0.1667, 0.1667, 0.3089], ["H", 0.3333, 0.5, 0.3089], ["H", 0.5, 0.8333, 0.3089], ["H", 0.6667, 0.6667, 0.3089], ["H", 0.6667, 0.1667, 0.3089], ["H", 0.8333, 0.5, 0.3089], ["H", 0.0, 0.8333, 0.3089], ["H", 1.0, 0.3333, 0.3089], ["Ga", 0.0027, 0.502, 0.006], ["Ga", 0.1644, 0.8351, 0.9989], ["Ga", 0.0042, 0.0013, 0.9993], ["Ga", 0.1779, 0.3546, 0.0005], ["Ga", 0.3212, 0.6489, 0.0025], ["Ga", 0.332, 0.189, 0.999], ["Ga", 0.5058, 0.4986, 0.0098], ["Ga", 0.6517, 0.8221, 0.9979], ["Ga", 0.4955, 0.0032, 0.9969], ["Ga", 0.6722, 0.3366, 0.9966], ["Ga", 0.8396, 0.6746, 0.9987], ["Ga", 0.8352, 0.1625, 0.9964], ["N", 0.1669, 0.6705, 0.0136], ["N", 0.3304, 0.0105, 0.0099], ["N", 0.1615, 0.177, 0.0123], ["N", 0.3426, 0.5007, 0.0165], ["N", 0.488, 0.8291, 0.0109], ["N", 0.5088, 0.3331, 0.0135], ["N", 0.6711, 0.6685, 0.0128], ["N", 0.8268, 0.9918, 0.01], ["N", 0.6691, 0.1672, 0.0099], ["N", 0.8351, 0.5039, 0.0115], ["N", 0.0018, 0.8356, 0.0133], ["N", 0.9992, 0.3323, 0.012], ["Ga", 0.1675, 0.6692, 0.0513], ["Ga", 0.3332, 0.0014, 0.0486], ["Ga", 0.1657, 0.1672, 0.0498], ["Ga", 0.3324, 0.4996, 0.053], ["Ga", 0.4993, 0.8341, 0.0493], ["Ga", 0.5009, 0.3296, 0.0512], ["Ga", 0.6706, 0.6706, 0.0509], ["Ga", 0.8329, 0.9991, 0.0486], ["Ga", 0.6673, 0.1665, 0.0484], ["Ga", 0.8314, 0.5003, 0.05], ["Ga", 0.0008, 0.834, 0.0501], ["Ga", 0.9989, 0.3306, 0.0504], ["N", 0.0, 0.5, 0.0625], ["N", 0.1667, 0.8333, 0.0625], ["N", 0.0, 0.0, 0.0625], ["N", 0.1667, 0.3333, 0.0625], ["N", 0.3333, 0.6667, 0.0625], ["N", 0.3333, 0.1667, 0.0625], ["N", 0.5, 0.5, 0.0625], ["N", 0.6667, 0.8333, 0.0625], ["N", 0.5, 0.0, 0.0625], ["N", 0.6667, 0.3333, 0.0625], ["N", 0.8333, 0.6667, 0.0625], ["N", 0.8333, 0.1667, 0.0625], ["Ga", 0.0, 0.5, 0.1002], ["Ga", 0.1667, 0.8333, 0.1002], ["Ga", 0.0, 0.0, 0.1002], ["Ga", 0.1667, 0.3333, 0.1002], ["Ga", 0.3333, 0.6667, 0.1002], ["Ga", 0.3333, 0.1667, 0.1002], ["Ga", 0.5, 0.5, 0.1002], ["Ga", 0.6667, 0.8333, 0.1002], ["Ga", 0.5, 0.0, 0.1002], ["Ga", 0.6667, 0.3333, 0.1002], ["Ga", 0.8333, 0.6667, 0.1002], ["Ga", 0.8333, 0.1667, 0.1002], ["N", 0.1667, 0.6667, 0.1126], ["N", 0.3333, 1.0, 0.1126], ["N", 0.1667, 0.1667, 0.1126], ["N", 0.3333, 0.5, 0.1126], ["N", 0.5, 0.8333, 0.1126], ["N", 0.5, 0.3333, 0.1126], ["N", 0.6667, 0.6667, 0.1126], ["N", 0.8333, 1.0, 0.1126], ["N", 0.6667, 0.1667, 0.1126], ["N", 0.8333, 0.5, 0.1126], ["N", 0.0, 0.8333, 0.1126], ["N", 1.0, 0.3333, 0.1126], ["Ga", 0.1667, 0.6667, 0.1503], ["Ga", 0.3333, 1.0, 0.1503], ["Ga", 0.1667, 0.1667, 0.1503], ["Ga", 0.3333, 0.5, 0.1503], ["Ga", 0.5, 0.8333, 0.1503], ["Ga", 0.5, 0.3333, 0.1503], ["Ga", 0.6667, 0.6667, 0.1503], ["Ga", 0.8333, 1.0, 0.1503], ["Ga", 0.6667, 0.1667, 0.1503], ["Ga", 0.8333, 0.5, 0.1503], ["Ga", 0.0, 0.8333, 0.1503], ["Ga", 1.0, 0.3333, 0.1503], ["N", 0.0, 0.5, 0.1627], ["N", 0.1667, 0.8333, 0.1627], ["N", 0.0, 0.0, 0.1627], ["N", 0.1667, 0.3333, 0.1627], ["N", 0.3333, 0.6667, 0.1627], ["N", 0.3333, 0.1667, 0.1627], ["N", 0.5, 0.5, 0.1627], ["N", 0.6667, 0.8333, 0.1627], ["N", 0.5, 0.0, 0.1627], ["N", 0.6667, 0.3333, 0.1627], ["N", 0.8333, 0.6667, 0.1627], ["N", 0.8333, 0.1667, 0.1627], ["Ga", 0.0, 0.5, 0.2004], ["Ga", 0.1667, 0.8333, 0.2004], ["Ga", 0.0, 0.0, 0.2004], ["Ga", 0.1667, 0.3333, 0.2004], ["Ga", 0.3333, 0.6667, 0.2004], ["Ga", 0.3333, 0.1667, 0.2004], ["Ga", 0.5, 0.5, 0.2004], ["Ga", 0.6667, 0.8333, 0.2004], ["Ga", 0.5, 0.0, 0.2004], ["Ga", 0.6667, 0.3333, 0.2004], ["Ga", 0.8333, 0.6667, 0.2004], ["Ga", 0.8333, 0.1667, 0.2004], ["N", 0.1667, 0.6667, 0.2128], ["N", 0.3333, 1.0, 0.2128], ["N", 0.1667, 0.1667, 0.2128], ["N", 0.3333, 0.5, 0.2128], ["N", 0.5, 0.8333, 0.2128], ["N", 0.5, 0.3333, 0.2128], ["N", 0.6667, 0.6667, 0.2128], ["N", 0.8333, 1.0, 0.2128], ["N", 0.6667, 0.1667, 0.2128], ["N", 0.8333, 0.5, 0.2128], ["N", 0.0, 0.8333, 0.2128], ["N", 1.0, 0.3333, 0.2128], ["H", 0.3333, 1.0, 0.2325], ["H", 0.1667, 0.1667, 0.2325], ["H", 0.3333, 0.5, 0.2325], ["H", 0.5, 0.8333, 0.2325], ["H", 0.6667, 0.6667, 0.2325], ["H", 0.6667, 0.1667, 0.2325], ["H", 0.8333, 0.5, 0.2325], ["H", 0.0, 0.8333, 0.2325], ["H", 1.0, 0.3333, 0.2325], ["O", 0.334, 0.4102, 0.6435], ["Ba", 0.6952, 0.0175, 0.8103], ["Ba", 0.6778, 0.1802, 0.9326], ["Ba", 0.2167, 0.5472, 0.8768], ["Ba", 0.308, 0.6461, 0.6508], ["Ba", 0.1825, 0.7919, 0.8224], ["O", 0.8493, 0.703, 0.9638], ["Ba", 0.9995, 0.3787, 0.6099], ["O", 0.3394, 0.2782, 0.9678], ["O", 0.4429, 0.9573, 0.8126], ["O", 0.7758, 0.2, 0.775], ["Ba", 0.0987, 0.2264, 0.6702], ["Ba", 0.5537, 0.5091, 0.9453], ["O", 0.1385, 0.1912, 0.8939], ["O", 0.0077, 0.2811, 0.7427], ["O", 0.1703, 0.833, 0.5776], ["O", 0.7309, 0.7385, 0.8277], ["O", 0.8756, 0.6326, 0.6972], ["O", 0.8427, 0.6995, 0.639], ["O", 0.1364, 0.8005, 0.964], ["Ba", 0.2332, 0.8437, 0.7527], ["O", 0.497, 0.3241, 0.8333], ["O", 0.7437, 0.1971, 0.8447], ["O", 0.6315, 0.7384, 0.5749], ["O", 0.2741, 0.1217, 0.648], ["O", 0.5577, 0.0394, 0.5781], ["Be", 0.9292, 0.2063, 0.7718], ["O", 0.8987, 0.6266, 0.821], ["O", 0.0629, 0.3267, 0.7886], ["Be", 0.0089, 0.829, 0.9545], ["Ba", 0.0654, 0.7708, 0.6601], ["O", 0.1449, 0.6903, 0.6198], ["O", 0.6547, 0.7143, 0.7336], ["Ba", 0.1221, 0.3172, 0.9359], ["O", 0.6813, 0.3668, 0.9619], ["O", 0.3023, 0.6718, 0.5799], ["Ba", 0.0541, 0.0708, 0.7351], ["O", 0.6747, 0.5211, 0.8995], ["O", 0.8294, 0.2059, 0.576], ["O", 0.7034, 0.251, 0.6953], ["Be", 0.512, 0.2855, 0.5914], ["Be", 0.6878, 0.1977, 0.5888], ["O", 0.4954, 0.327, 0.6188], ["Ba", 0.8191, 0.9237, 0.9387], ["Ba", 0.1514, 0.1312, 0.6047], ["Ba", 0.6316, 0.7121, 0.8772], ["O", 0.95, 0.1354, 0.6333], ["O", 0.6472, 0.4503, 0.7704], ["Ba", 0.3986, 0.3316, 0.8806], ["O", 0.4139, 0.5537, 0.8531], ["Be", 0.4389, 0.4667, 0.6671], ["O", 0.956, 0.9559, 0.5772], ["Be", 0.1637, 0.6863, 0.5887], ["O", 0.5967, 0.7628, 0.9644], ["O", 0.4847, 0.6036, 0.6809], ["Ba", 0.9613, 0.441, 0.7106], ["Be", 0.8806, 0.7553, 0.8293], ["O", 0.3738, 0.1985, 0.5766], ["Ba", 0.4954, 1.0, 0.8672], ["O", 0.0395, 0.9864, 0.9652], ["Ba", 0.415, 0.6745, 0.7239], ["Ba", 0.7419, 0.4208, 0.8532], ["O", 0.178, 0.3428, 0.5793], ["Ba", 0.4198, 0.521, 0.596], ["Ba", 0.7546, 0.9751, 0.6001], ["Ba", 0.3733, 0.9774, 0.6125], ["Ba", 0.8844, 0.4673, 0.782], ["Ba", 0.717, 0.091, 0.6614], ["O", 0.4477, 0.9187, 0.7263], ["O", 0.8751, 0.034, 0.6973], ["Ba", 0.4902, 0.1873, 0.7921], ["O", 0.9014, 0.0407, 0.7743], ["O", 0.0068, 0.8358, 0.9232], ["Ba", 0.9018, 0.1685, 0.8765], ["O", 0.6876, 0.9654, 0.8977], ["O", 0.442, 0.9194, 0.6574], ["Ba", 0.8955, 0.5651, 0.9262], ["O", 0.4154, 0.1144, 0.8984], ["O", 0.9548, 0.6762, 0.7466], ["O", 0.0128, 0.5541, 0.5764], ["O", 0.2218, 0.5128, 0.9748], ["Ba", 0.7563, 0.7799, 0.6824], ["O", 0.1058, 0.8764, 0.7112], ["O", 0.2373, 0.7834, 0.8674], ["Ba", 0.7119, 0.0677, 0.7312], ["Ba", 0.798, 0.7447, 0.7719], ["Ba", 0.4984, 0.5263, 0.812], ["Ba", 0.8965, 0.7033, 0.5928], ["Ba", 0.1048, 0.121, 0.8068], ["O", 0.9603, 0.3777, 0.9051], ["Ba", 0.2892, 0.0552, 0.9421], ["O", 0.4842, 0.0003, 0.9616], ["O", 0.7058, 0.2062, 0.6197], ["Be", 0.9768, 0.7322, 0.7185], ["Ba", 0.1252, 0.9453, 0.8825], ["Be", 0.1091, 0.4044, 0.7619], ["Be", 0.3916, 0.2841, 0.6442], ["Ba", 0.6367, 0.4725, 0.7222], ["O", 0.0848, 0.4676, 0.6709], ["O", 0.8644, 0.1652, 0.9615], ["O", 0.1865, 0.5589, 0.7542], ["O", 0.0162, 0.8967, 0.8358], ["Ba", 0.7112, 0.4181, 0.6486], ["O", 0.3724, 0.5535, 0.9144], ["O", 0.6554, 0.3271, 0.5778], ["Ba", 0.3787, 0.7457, 0.9425], ["O", 0.4848, 0.3565, 0.6722], ["O", 0.2278, 0.0579, 0.7751], ["Ba", 0.4031, 0.0657, 0.6889]]}, "structure_after_r2scan": {"lattice_angstrom": [[9.567, 5.524, 0.0], [-9.567, 5.524, 0.0], [0.0, 0.0, 51.832]], "sites_fractional": [["Ga", 0.0056, 0.5055, 0.5432], ["Ga", 0.1719, 0.8354, 0.543], ["Ga", 0.9906, 0.9933, 0.5429], ["Ga", 0.1639, 0.3311, 0.5443], ["Ga", 0.3297, 0.6726, 0.5453], ["Ga", 0.3365, 0.1684, 0.5419], ["Ga", 0.5028, 0.5036, 0.5337], ["Ga", 0.6585, 0.8182, 0.5428], ["Ga", 0.5086, 0.0052, 0.5438], ["Ga", 0.6651, 0.3306, 0.5424], ["Ga", 0.8368, 0.6663, 0.5311], ["Ga", 0.8328, 0.1719, 0.5417], ["N", 0.1686, 0.6696, 0.5287], ["N", 0.3385, 0.0024, 0.53], ["N", 0.1635, 0.1629, 0.5306], ["N", 0.3335, 0.5032, 0.5307], ["N", 0.4987, 0.8323, 0.5305], ["N", 0.5027, 0.336, 0.5282], ["N", 0.6703, 0.6665, 0.5255], ["N", 0.8249, 0.996, 0.5302], ["N", 0.6672, 0.1704, 0.5281], ["N", 0.8327, 0.4959, 0.5291], ["N", 0.0042, 0.8351, 0.5284], ["N", 0.0036, 0.3375, 0.5296], ["Ga", 0.1673, 0.6673, 0.4919], ["Ga", 0.3349, 0.9999, 0.4923], ["Ga", 0.1661, 0.1665, 0.4925], ["Ga", 0.3296, 0.5007, 0.4917], ["Ga", 0.4988, 0.8334, 0.4927], ["Ga", 0.5004, 0.3313, 0.4905], ["Ga", 0.6665, 0.6686, 0.4884], ["Ga", 0.8317, 0.9998, 0.4924], ["Ga", 0.6662, 0.1658, 0.4914], ["Ga", 0.8335, 0.4953, 0.4907], ["Ga", 0.005, 0.8378, 0.4905], ["Ga", 0.0005, 0.3338, 0.4922], ["N", 0.0, 0.5, 0.4789], ["N", 0.1667, 0.8333, 0.4789], ["N", 0.0, 0.0, 0.4789], ["N", 0.1667, 0.3333, 0.4789], ["N", 0.3333, 0.6667, 0.4789], ["N", 0.3333, 0.1667, 0.4789], ["N", 0.5, 0.5, 0.4789], ["N", 0.6667, 0.8333, 0.4789], ["N", 0.5, 0.0, 0.4789], ["N", 0.6667, 0.3333, 0.4789], ["N", 0.8333, 0.6667, 0.4789], ["N", 0.8333, 0.1667, 0.4789], ["Ga", 0.0, 0.5, 0.4411], ["Ga", 0.1667, 0.8333, 0.4411], ["Ga", 0.0, 0.0, 0.4411], ["Ga", 0.1667, 0.3333, 0.4411], ["Ga", 0.3333, 0.6667, 0.4411], ["Ga", 0.3333, 0.1667, 0.4411], ["Ga", 0.5, 0.5, 0.4411], ["Ga", 0.6667, 0.8333, 0.4411], ["Ga", 0.5, 0.0, 0.4411], ["Ga", 0.6667, 0.3333, 0.4411], ["Ga", 0.8333, 0.6667, 0.4411], ["Ga", 0.8333, 0.1667, 0.4411], ["N", 0.1667, 0.6667, 0.4287], ["N", 0.3333, 1.0, 0.4287], ["N", 0.1667, 0.1667, 0.4287], ["N", 0.3333, 0.5, 0.4287], ["N", 0.5, 0.8333, 0.4287], ["N", 0.5, 0.3333, 0.4287], ["N", 0.6667, 0.6667, 0.4287], ["N", 0.8333, 1.0, 0.4287], ["N", 0.6667, 0.1667, 0.4287], ["N", 0.8333, 0.5, 0.4287], ["N", 0.0, 0.8333, 0.4287], ["N", 1.0, 0.3333, 0.4287], ["Ga", 0.1667, 0.6667, 0.391], ["Ga", 0.3333, 1.0, 0.391], ["Ga", 0.1667, 0.1667, 0.391], ["Ga", 0.3333, 0.5, 0.391], ["Ga", 0.5, 0.8333, 0.391], ["Ga", 0.5, 0.3333, 0.391], ["Ga", 0.6667, 0.6667, 0.391], ["Ga", 0.8333, 1.0, 0.391], ["Ga", 0.6667, 0.1667, 0.391], ["Ga", 0.8333, 0.5, 0.391], ["Ga", 0.0, 0.8333, 0.391], ["Ga", 1.0, 0.3333, 0.391], ["N", 0.0, 0.5, 0.3786], ["N", 0.1667, 0.8333, 0.3786], ["N", 0.0, 0.0, 0.3786], ["N", 0.1667, 0.3333, 0.3786], ["N", 0.3333, 0.6667, 0.3786], ["N", 0.3333, 0.1667, 0.3786], ["N", 0.5, 0.5, 0.3786], ["N", 0.6667, 0.8333, 0.3786], ["N", 0.5, 0.0, 0.3786], ["N", 0.6667, 0.3333, 0.3786], ["N", 0.8333, 0.6667, 0.3786], ["N", 0.8333, 0.1667, 0.3786], ["Ga", 0.0, 0.5, 0.3409], ["Ga", 0.1667, 0.8333, 0.3409], ["Ga", 0.0, 0.0, 0.3409], ["Ga", 0.1667, 0.3333, 0.3409], ["Ga", 0.3333, 0.6667, 0.3409], ["Ga", 0.3333, 0.1667, 0.3409], ["Ga", 0.5, 0.5, 0.3409], ["Ga", 0.6667, 0.8333, 0.3409], ["Ga", 0.5, 0.0, 0.3409], ["Ga", 0.6667, 0.3333, 0.3409], ["Ga", 0.8333, 0.6667, 0.3409], ["Ga", 0.8333, 0.1667, 0.3409], ["N", 0.1667, 0.6667, 0.3285], ["N", 0.3333, 1.0, 0.3285], ["N", 0.1667, 0.1667, 0.3285], ["N", 0.3333, 0.5, 0.3285], ["N", 0.5, 0.8333, 0.3285], ["N", 0.5, 0.3333, 0.3285], ["N", 0.6667, 0.6667, 0.3285], ["N", 0.8333, 1.0, 0.3285], ["N", 0.6667, 0.1667, 0.3285], ["N", 0.8333, 0.5, 0.3285], ["N", 0.0, 0.8333, 0.3285], ["N", 1.0, 0.3333, 0.3285], ["H", 0.3333, 1.0, 0.3089], ["H", 0.1667, 0.1667, 0.3089], ["H", 0.3333, 0.5, 0.3089], ["H", 0.5, 0.8333, 0.3089], ["H", 0.6667, 0.6667, 0.3089], ["H", 0.6667, 0.1667, 0.3089], ["H", 0.8333, 0.5, 0.3089], ["H", 0.0, 0.8333, 0.3089], ["H", 1.0, 0.3333, 0.3089], ["Ga", 0.0059, 0.5017, 0.0043], ["Ga", 0.1625, 0.8332, 0.9989], ["Ga", 0.0023, 0.9988, 0.999], ["Ga", 0.1747, 0.3516, 0.0007], ["Ga", 0.3199, 0.6486, 0.0023], ["Ga", 0.3313, 0.1865, 0.9988], ["Ga", 0.5041, 0.4971, 0.0086], ["Ga", 0.6507, 0.8202, 0.9976], ["Ga", 0.4941, 0.0008, 0.9968], ["Ga", 0.6721, 0.3351, 0.9965], ["Ga", 0.8385, 0.6721, 0.9985], ["Ga", 0.8329, 0.1598, 0.9965], ["N", 0.1669, 0.6705, 0.0138], ["N", 0.3293, 0.0091, 0.01], ["N", 0.1607, 0.1748, 0.0122], ["N", 0.341, 0.4992, 0.0161], ["N", 0.4877, 0.8278, 0.011], ["N", 0.5081, 0.3324, 0.0133], ["N", 0.6699, 0.6665, 0.0127], ["N", 0.8257, 0.9897, 0.0102], ["N", 0.6674, 0.1651, 0.0101], ["N", 0.8369, 0.5023, 0.0112], ["N", 0.0004, 0.8339, 0.0134], ["N", 0.997, 0.3301, 0.0121], ["Ga", 0.1669, 0.6688, 0.0511], ["Ga", 0.3329, 0.0013, 0.0485], ["Ga", 0.1653, 0.1669, 0.0496], ["Ga", 0.3328, 0.4996, 0.0527], ["Ga", 0.4991, 0.8339, 0.0491], ["Ga", 0.5011, 0.3301, 0.0509], ["Ga", 0.67, 0.6699, 0.0506], ["Ga", 0.8325, 0.9986, 0.0485], ["Ga", 0.667, 0.1662, 0.0483], ["Ga", 0.8323, 0.5003, 0.0495], ["Ga", 0.0004, 0.8337, 0.05], ["Ga", 0.9984, 0.3308, 0.0502], ["N", 0.0, 0.5, 0.0625], ["N", 0.1667, 0.8333, 0.0625], ["N", 0.0, 0.0, 0.0625], ["N", 0.1667, 0.3333, 0.0625], ["N", 0.3333, 0.6667, 0.0625], ["N", 0.3333, 0.1667, 0.0625], ["N", 0.5, 0.5, 0.0625], ["N", 0.6667, 0.8333, 0.0625], ["N", 0.5, 0.0, 0.0625], ["N", 0.6667, 0.3333, 0.0625], ["N", 0.8333, 0.6667, 0.0625], ["N", 0.8333, 0.1667, 0.0625], ["Ga", 0.0, 0.5, 0.1002], ["Ga", 0.1667, 0.8333, 0.1002], ["Ga", 0.0, 0.0, 0.1002], ["Ga", 0.1667, 0.3333, 0.1002], ["Ga", 0.3333, 0.6667, 0.1002], ["Ga", 0.3333, 0.1667, 0.1002], ["Ga", 0.5, 0.5, 0.1002], ["Ga", 0.6667, 0.8333, 0.1002], ["Ga", 0.5, 0.0, 0.1002], ["Ga", 0.6667, 0.3333, 0.1002], ["Ga", 0.8333, 0.6667, 0.1002], ["Ga", 0.8333, 0.1667, 0.1002], ["N", 0.1667, 0.6667, 0.1126], ["N", 0.3333, 1.0, 0.1126], ["N", 0.1667, 0.1667, 0.1126], ["N", 0.3333, 0.5, 0.1126], ["N", 0.5, 0.8333, 0.1126], ["N", 0.5, 0.3333, 0.1126], ["N", 0.6667, 0.6667, 0.1126], ["N", 0.8333, 1.0, 0.1126], ["N", 0.6667, 0.1667, 0.1126], ["N", 0.8333, 0.5, 0.1126], ["N", 0.0, 0.8333, 0.1126], ["N", 1.0, 0.3333, 0.1126], ["Ga", 0.1667, 0.6667, 0.1503], ["Ga", 0.3333, 1.0, 0.1503], ["Ga", 0.1667, 0.1667, 0.1503], ["Ga", 0.3333, 0.5, 0.1503], ["Ga", 0.5, 0.8333, 0.1503], ["Ga", 0.5, 0.3333, 0.1503], ["Ga", 0.6667, 0.6667, 0.1503], ["Ga", 0.8333, 1.0, 0.1503], ["Ga", 0.6667, 0.1667, 0.1503], ["Ga", 0.8333, 0.5, 0.1503], ["Ga", 0.0, 0.8333, 0.1503], ["Ga", 1.0, 0.3333, 0.1503], ["N", 0.0, 0.5, 0.1627], ["N", 0.1667, 0.8333, 0.1627], ["N", 0.0, 0.0, 0.1627], ["N", 0.1667, 0.3333, 0.1627], ["N", 0.3333, 0.6667, 0.1627], ["N", 0.3333, 0.1667, 0.1627], ["N", 0.5, 0.5, 0.1627], ["N", 0.6667, 0.8333, 0.1627], ["N", 0.5, 0.0, 0.1627], ["N", 0.6667, 0.3333, 0.1627], ["N", 0.8333, 0.6667, 0.1627], ["N", 0.8333, 0.1667, 0.1627], ["Ga", 0.0, 0.5, 0.2004], ["Ga", 0.1667, 0.8333, 0.2004], ["Ga", 0.0, 0.0, 0.2004], ["Ga", 0.1667, 0.3333, 0.2004], ["Ga", 0.3333, 0.6667, 0.2004], ["Ga", 0.3333, 0.1667, 0.2004], ["Ga", 0.5, 0.5, 0.2004], ["Ga", 0.6667, 0.8333, 0.2004], ["Ga", 0.5, 0.0, 0.2004], ["Ga", 0.6667, 0.3333, 0.2004], ["Ga", 0.8333, 0.6667, 0.2004], ["Ga", 0.8333, 0.1667, 0.2004], ["N", 0.1667, 0.6667, 0.2128], ["N", 0.3333, 1.0, 0.2128], ["N", 0.1667, 0.1667, 0.2128], ["N", 0.3333, 0.5, 0.2128], ["N", 0.5, 0.8333, 0.2128], ["N", 0.5, 0.3333, 0.2128], ["N", 0.6667, 0.6667, 0.2128], ["N", 0.8333, 1.0, 0.2128], ["N", 0.6667, 0.1667, 0.2128], ["N", 0.8333, 0.5, 0.2128], ["N", 0.0, 0.8333, 0.2128], ["N", 1.0, 0.3333, 0.2128], ["H", 0.3333, 1.0, 0.2325], ["H", 0.1667, 0.1667, 0.2325], ["H", 0.3333, 0.5, 0.2325], ["H", 0.5, 0.8333, 0.2325], ["H", 0.6667, 0.6667, 0.2325], ["H", 0.6667, 0.1667, 0.2325], ["H", 0.8333, 0.5, 0.2325], ["H", 0.0, 0.8333, 0.2325], ["H", 1.0, 0.3333, 0.2325], ["O", 0.321, 0.3875, 0.6434], ["Ba", 0.6882, 0.9978, 0.8109], ["Ba", 0.6748, 0.1734, 0.9323], ["Ba", 0.2094, 0.535, 0.8784], ["Ba", 0.2878, 0.6251, 0.6533], ["Ba", 0.1799, 0.763, 0.8243], ["O", 0.846, 0.6975, 0.9637], ["Ba", 0.9926, 0.3666, 0.6113], ["O", 0.3375, 0.2734, 0.9676], ["O", 0.4356, 0.9336, 0.8144], ["O", 0.762, 0.1674, 0.7749], ["Ba", 0.0893, 0.201, 0.6701], ["Ba", 0.5507, 0.5037, 0.944], ["O", 0.1249, 0.1755, 0.8944], ["O", 0.9921, 0.2466, 0.7423], ["O", 0.1663, 0.828, 0.578], ["O", 0.7238, 0.6939, 0.8285], ["O", 0.8571, 0.6025, 0.6943], ["O", 0.8207, 0.681, 0.6379], ["O", 0.133, 0.7956, 0.9643], ["Ba", 0.2071, 0.8071, 0.752], ["O", 0.4574, 0.2881, 0.8322], ["O", 0.7307, 0.1854, 0.8442], ["O", 0.6246, 0.7257, 0.574], ["O", 0.2624, 0.0967, 0.6486], ["O", 0.5535, 0.0363, 0.5781], ["Be", 0.9156, 0.1711, 0.7713], ["O", 0.902, 0.5964, 0.8212], ["O", 0.0484, 0.2938, 0.7883], ["Be", 0.0041, 0.822, 0.9544], ["Ba", 0.052, 0.781, 0.6591], ["O", 0.1415, 0.6866, 0.6208], ["O", 0.6447, 0.6836, 0.7342], ["Ba", 0.1179, 0.3056, 0.9363], ["O", 0.6806, 0.362, 0.9618], ["O", 0.3001, 0.6682, 0.5803], ["Ba", 0.0376, 0.0373, 0.7341], ["O", 0.6665, 0.5114, 0.8985], ["O", 0.8258, 0.1974, 0.5761], ["O", 0.6841, 0.2219, 0.6992], ["Be", 0.5083, 0.2759, 0.5919], ["Be", 0.6864, 0.1919, 0.589], ["O", 0.4866, 0.3022, 0.62], ["Ba", 0.8154, 0.9167, 0.9375], ["Ba", 0.1496, 0.121, 0.6042], ["Ba", 0.629, 0.7013, 0.8749], ["O", 0.9465, 0.1179, 0.632], ["O", 0.6307, 0.4229, 0.7734], ["Ba", 0.3841, 0.3164, 0.8802], ["O", 0.4051, 0.5403, 0.8534], ["Be", 0.4201, 0.4407, 0.6678], ["O", 0.9501, 0.9478, 0.5767], ["Be", 0.1598, 0.6808, 0.5896], ["O", 0.5924, 0.7581, 0.9644], ["O", 0.4543, 0.5723, 0.6826], ["Ba", 0.9505, 0.4148, 0.7107], ["Be", 0.8781, 0.7217, 0.8291], ["O", 0.3722, 0.2036, 0.576], ["Ba", 0.4901, 0.9899, 0.8674], ["O", 0.0343, 0.981, 0.965], ["Ba", 0.4002, 0.6389, 0.727], ["Ba", 0.717, 0.4039, 0.8512], ["O", 0.1733, 0.3363, 0.5793], ["Ba", 0.4108, 0.5086, 0.5971], ["Ba", 0.7487, 0.9655, 0.6004], ["Ba", 0.3743, 0.9662, 0.6139], ["Ba", 0.8758, 0.4333, 0.7825], ["Ba", 0.722, 0.0857, 0.6617], ["O", 0.4253, 0.8799, 0.7266], ["O", 0.8571, 0.0036, 0.6958], ["Ba", 0.475, 0.1588, 0.7915], ["O", 0.8894, 0.0097, 0.7743], ["O", 0.0024, 0.8272, 0.9232], ["Ba", 0.8969, 0.1664, 0.8761], ["O", 0.685, 0.9588, 0.897], ["O", 0.451, 0.9053, 0.6572], ["Ba", 0.8896, 0.5569, 0.9252], ["O", 0.407, 0.1058, 0.8983], ["O", 0.927, 0.6314, 0.7441], ["O", 0.0108, 0.5476, 0.5771], ["O", 0.2096, 0.5107, 0.9754], ["Ba", 0.7253, 0.7454, 0.6835], ["O", 0.0871, 0.8407, 0.7105], ["O", 0.2325, 0.7704, 0.8706], ["Ba", 0.6946, 0.0341, 0.7314], ["Ba", 0.7882, 0.7142, 0.7728], ["Ba", 0.4769, 0.4961, 0.811], ["Ba", 0.8886, 0.6928, 0.5925], ["Ba", 0.0987, 0.0931, 0.8059], ["O", 0.9559, 0.3679, 0.906], ["Ba", 0.2839, 0.0481, 0.9416], ["O", 0.48, 0.9945, 0.9617], ["O", 0.7061, 0.1987, 0.6196], ["Be", 0.9549, 0.6956, 0.7165], ["Ba", 0.1185, 0.9332, 0.8818], ["Be", 0.0914, 0.3695, 0.7614], ["Be", 0.3828, 0.2604, 0.6449], ["Ba", 0.632, 0.4407, 0.7241], ["O", 0.0553, 0.4227, 0.6689], ["O", 0.8581, 0.1576, 0.9617], ["O", 0.1623, 0.5237, 0.7539], ["O", 0.0112, 0.8667, 0.8348], ["Ba", 0.7073, 0.4097, 0.6496], ["O", 0.3575, 0.5344, 0.9165], ["O", 0.6531, 0.3225, 0.5782], ["Ba", 0.3712, 0.7381, 0.942], ["O", 0.4715, 0.3344, 0.6727], ["O", 0.2141, 0.0309, 0.7721], ["Ba", 0.4009, 0.0436, 0.6898]]}, "definitions": "The barrier for holes is the channel's valence edge less the insulator's, and that for electrons is the insulator's conduction edge less the channel's. By our own rule, the glass's valence edge passes over one filled level for every 20 anions, which in oxides usually puts it 0.2 to 0.7 eV under the highest, and with nitrogen can put it further. Its conduction edge passes over up to as many empty levels that are spread over fewer than ten atoms.", "run_times": ["r²SCAN and HSE06 on the channel's crystal (4 atoms): 11 s on 16 vCPUs (Intel Xeon).", "melt, quench and vibrations of the glass with PET-MAD, 6 runs (100 atoms): 1,616 to 1,736 s each on 4 vCPUs (AMD EPYC).", "r²SCAN relaxation of the glass in the DFT code, 6 runs (100 atoms): 328 to 1,529 s each on 16 vCPUs (AMD EPYC, Intel Xeon).", "levels of the glass in the DFT code, once with HSE06 and twice with dielectric-dependent PBE0, 6 runs (100 atoms): 386 to 642 s each on 16 vCPUs (AMD EPYC, Intel Xeon).", "melt and quench of the insulator on the channel with PET-MAD, 10 runs (277 atoms): 682 to 1,529 s each on 16 vCPUs (AMD EPYC, Intel Xeon).", "r²SCAN relaxation of the stack in the DFT code, 10 runs (367 atoms): 481 to 1,798 s each on 16 vCPUs (AMD EPYC, Intel Xeon)."]}